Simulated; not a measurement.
{"formula": "WMoTeSeS2", "space_group": "P3m1", "property": "electric field gradients and quadrupole couplings", "method": {"name": "r²SCAN+rVV10", "program": "dft", "known_error": "In our tests on 74 crystals, 83 quadrupole couplings of various elements lay typically 10% from the measured ones, and within 25% four times in five, though small ones can be far off."}, "notes": ["The gradients are for atoms at rest. Vzz is the tensor's principal value of largest size. A coupling is the size of eQVzz/h, for the isotope's tabulated quadrupole moment Q (Stone, IAEA, INDC(NDS)-0833, 2021). A site's number counts its element's sites in the structure's order.", "Spin–orbit coupling is left out, which can move the gradients at and beside W and Te. In our tests it moved some heavy elements' by next to nothing, and Bi's in Bi₂Se₃ by over half.", "We haven't compared a gradient at W1 and W2 with measurement, so the known error doesn't cover it."], "caution": "The crystal's structure or ground state is in some doubt; see the notes after the results.", "structure": {"cell": {"a": 3.285, "c": 26.227}, "sites": [["W", "1a", 0, 0, 0], ["W", "1a", 0, 0, 0.4762], ["Mo", "1b", "1/3", "2/3", 0.2342], ["Mo", "1b", "1/3", "2/3", 0.7424], ["Te", "1a", 0, 0, 0.67], ["Te", "1a", 0, 0, 0.8149], ["Se", "1b", "1/3", "2/3", 0.4125], ["Se", "1b", "1/3", "2/3", 0.54], ["S", "1a", 0, 0, 0.1762], ["S", "1a", 0, 0, 0.2922], ["S", "1b", "1/3", "2/3", 0.0582], ["S", "1b", "1/3", "2/3", 0.9418]], "relaxed_in": "r²SCAN+rVV10", "starting_structure": "a calculated one from the Alexandria database"}, "values": {"sites": {"W1": {"Vzz_1e21_V_per_m2": -19.7, "asymmetry": 0.0}, "W2": {"Vzz_1e21_V_per_m2": -16.9, "asymmetry": 0.0}, "Mo1": {"Vzz_1e21_V_per_m2": -9.15, "asymmetry": 0.0, "isotope": "95Mo", "quadrupole_coupling_size_MHz": 4.87, "highest_NQR_line_MHz": 1.46}, "Mo2": {"Vzz_1e21_V_per_m2": -1.13, "asymmetry": 0.0, "isotope": "95Mo", "quadrupole_coupling_size_MHz": 0.599, "highest_NQR_line_MHz": 0.18}, "Te1": {"Vzz_1e21_V_per_m2": -19.5, "asymmetry": 0.0}, "Te2": {"Vzz_1e21_V_per_m2": -19.7, "asymmetry": 0.0}, "Se1": {"Vzz_1e21_V_per_m2": -8.3, "asymmetry": 0.0}, "Se2": {"Vzz_1e21_V_per_m2": -7.84, "asymmetry": 0.0}, "S1": {"Vzz_1e21_V_per_m2": -6.1, "asymmetry": 0.0, "Vzz_axis": "along c", "isotope": "33S", "quadrupole_coupling_size_MHz": 10.2, "highest_NQR_line_MHz": 5.12}, "S2": {"Vzz_1e21_V_per_m2": -6.02, "asymmetry": 0.0, "Vzz_axis": "along c", "isotope": "33S", "quadrupole_coupling_size_MHz": 10.1, "highest_NQR_line_MHz": 5.05}, "S3": {"Vzz_1e21_V_per_m2": -5.8, "asymmetry": 0.0, "Vzz_axis": "along c", "isotope": "33S", "quadrupole_coupling_size_MHz": 9.73, "highest_NQR_line_MHz": 4.87}, "S4": {"Vzz_1e21_V_per_m2": -5.56, "asymmetry": 0.0, "Vzz_axis": "along c", "isotope": "33S", "quadrupole_coupling_size_MHz": 9.33, "highest_NQR_line_MHz": 4.66}}}, "ground_state": {"method": "r²SCAN+rVV10", "program": "dft", "energy_above_hull_meV_per_atom": 74, "magnetic_order": "none"}, "notes_on_the_results": {"notes": ["By Löwdin's projections, S1's p orbital along the axis of Vzz holds 1.56 electrons, and the two across it 1.39 each on average; S2's p orbital along the axis of Vzz holds 1.56 electrons, and the two across it 1.40 each on average; S3's p orbital along the axis of Vzz holds 1.56 electrons, and the two across it 1.40 each on average. These counts move charge from anions to cations, so they compare only between sites with like neighbours, and to about 0.03 electron. In our tests an imbalance of under 0.2 electron followed the gradient poorly.", "At W1, W2, Mo1, Mo2, Te1, Te2, Se1 and Se2, a coarser mesh of k-points may change the gradient by up to a quarter, or by 0.04 × 10²¹ V/m² where it is small.", "The remaining notes are on the crystal's structure and ground state.", "Another structure of this formula, one from the Materials Project in space group P3m1 too but with its atoms arranged differently, lies 15 meV per atom below the crystal.", "The ground state's bands, in r²SCAN+rVV10, touch or overlap only slightly, and that functional can close a real gap."]}, "run_times": {"this_property": ["r²SCAN+rVV10 single point with electric field gradients, 2 runs (12 atoms): 18 s (450 k-points) and 29 s (900 k-points) on 16 vCPUs (AMD EPYC).", "r²SCAN+rVV10 single point (12 atoms, 450 k-points): 23 s on 16 vCPUs (AMD EPYC).", "Together these used 19 vCPU-minutes."]}}